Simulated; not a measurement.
{"formula": "ScSn2", "space_group": "I4_1/amd", "property": "phonon-limited electrical resistivity", "method": {"name": "Harmonic phonons and their coupling to the electrons by linear response in r²SCAN, without spin–orbit coupling, and then the Boltzmann equation, whose result our own script scales to the converged plasma energy", "program": "dft", "known_error": "In our tests it gave 0.35 to 1.6 times the measured resistivities of 37 compounds, and typically 0.85 times."}, "notes": ["The mesh of phonons stands for a supercell 13 Å wide. The electrons' smearing of 0.4 eV, with which the phonons were calculated, can hide a weak charge-density wave. For the sums over the Fermi surface, the phonons and their coupling were interpolated onto a much denser mesh.", "The resistivity that is given without an axis is the inverse of the conductivity's mean over directions, the mean free path is a mean too, and the plasma energy a root mean square.", "In our tests on 20 superconductors, λ in r²SCAN was typically 1.5 times the value inferred from experiment."], "caution": "Some of these results are doubtful; see the notes after them.", "values": {"resistivity_300K_microohm_cm": 31, "resistivity_by_axis_300K_microohm_cm": {"a": 24, "c": 66}, "resistivity_rise_300K_percent_per_K": 0.35, "resistivity_77K_microohm_cm": 5.4, "resistivity_of_8nm_wire_along_best_of_three_axes_300K_microohm_cm": 40, "current_weighted_mean_free_path_300K_nm": 6.1, "drude_lifetime_300K_fs": 8.5, "electronic_thermal_conductivity_by_wiedemann_franz_300K_W_per_m_K": 24, "plasma_energy_eV": 4.3, "plasma_energy_by_axis_eV": {"a": 4.9, "c": 2.9}, "root_mean_square_fermi_speed_1e6_m_per_s": 0.56, "states_of_both_spins_at_fermi_level_per_eV_per_atom": 0.53, "electron_phonon_coupling_lambda": 0.52, "transport_electron_phonon_coupling": 0.51, "phonon_energy_below_which_half_of_the_transport_coupling_lies_meV": 14, "phonon_energy_below_which_half_of_the_resistivity_at_77K_lies_meV": 10}, "structure": {"origin_choice": 2, "cell": {"a": 4.241, "c": 31.395}, "sites": [["Sc", "8e", 0, 0.25, 0.0491], ["Sn", "4a", 0, 0.75, 0.125], ["Sn", "4b", 0, 0.25, 0.375], ["Sn", "8e", 0, 0.25, 0.2174]], "relaxed_in": "r²SCAN", "starting_structure": "a measured one from the Crystallography Open Database"}, "ground_state": {"method": "r²SCAN", "program": "dft", "energy_above_hull_meV_per_atom": 0, "magnetic_order": "none"}, "notes_on_the_results": {"notes": ["The density of states is averaged over much less than 0.1 eV, and a mean over that range differs from it.", "In μΩ cm, the resistivity is 1207 times the transport coupling, λ_tr, over the square of the plasma energy in eV, times 0.97 for how fully 300 K excites the phonons, and times 0.96 for the rest: the current favours the states that scatter least, and the bands change within kT of the Fermi level. The rise with temperature and the value at 77 K are by Ziman's formula, which at 77 K lay 10 to 80% above the full Boltzmann equation in our tests.", "The wire is a square one along a, the best of three directions at right angles, whose walls scatter every electron diffusely. Wires in other directions may differ: in our two tests on cubic metals, they gave up to 7% more in NiAl, and about twice as much in ReO₃.", "The mean free path isn't scaled to the converged plasma energy, and its convergence with the mesh for the Fermi surface wasn't checked. With an eighth of the points on the mesh for the Fermi surface, the resistivity comes out within 1%, and the wire's differs by 1%. The full mesh's density of states is within 3% of the converged one. The phonons' own mesh wasn't refined. The phonons were calculated directly at none of the wavevectors that would double the primitive cell, so an instability there could be missed."]}, "run_times": {"this_property": ["r²SCAN single point, 2 runs (12 atoms): 8 s (49 k-points) and 16 s (324 k-points) on 4 vCPUs (Intel Xeon 6975P-C).", "r²SCAN relaxation (12 atoms, 243 k-points, 3 steps): 15 s on 4 vCPUs (Intel Xeon 6975P-C).", "r²SCAN DFPT electron–phonon coupling with its ground state, Boltzmann resistivity and Eliashberg equations (12 atoms, 243 k-points, 9-point q-mesh, 4,608-point fine k- and q-mesh): 40 min on 60 vCPUs (Intel Xeon).", "Together these used 40 vCPU-hours."]}}